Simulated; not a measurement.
{"case": "Cl as an interstitial at the interface of TiC(111) on 4H-SiC(000-1)", "method": "The results below are calculated by density functional theory, and not measured. Each follows the name of its functional. The learned potential PET-MAD relaxed 119 starting structures. From its lowest, the roomiest holes and displacements of the best, r²SCAN in our DFT code (PAW, 500 eV, Gaussian smearing of 0.1 eV) relaxed 14 to 0.02 eV/Å on a shifted 4×4 k-mesh, and gave the listed sites' values on 8×8. The slab has a dipole correction. Its two ends are held, at the distance that PET-MAD's relaxation or else the clean cell gave, unless r²SCAN's stress across it was over 0.3 GPa and so reset that. HSE06, also in our DFT code, ran on the whole cell at r²SCAN's structures. Its value is its difference from r²SCAN on 5×5, added to r²SCAN's. Taking that on 4×4 instead moves the energies and shifts that are given by up to 0.07 eV. For 3 of HSE06's sites our DFT code warned that a state with a gap or unpaired electrons might lie lower, which wasn't pursued. Band edges are the bulk crystal's in the same functional, placed in the cell by the potential at its atoms. For the lower density, only each region's lowest site, and any undistorted rival of a distorted one, were relaxed again by r²SCAN in a wider cell, with spin where they had it and values on 3×3. The meshes leave a change of under about 0.03 eV between the densities unresolved. A site has spin only where a moment is given. Nothing has spin–orbit coupling.", "check_against_measurements": "Too few measurements were found to check this method on compounds: r²SCAN missed 5 measured shifts of the barrier, all but one by hydrogen at an unknown density, by 0.06 eV (root mean square), against 0.14 eV for guessing no change. At contacts on Si and Ge the same method failed its checks of both segregation energies and shifts. No measurement tested a segregation or partition energy at a contact on a compound, which site is lowest, the barriers themselves, or any value in HSE06 or at the lower density.", "numerical_checks": "In 24 cases at contacts, r²SCAN single points in VASP came within 0.08 eV of our DFT code's for one segregation energy each and any shift, and a finer k-mesh moved those by up to 0.04 eV. A longer search found no lower site for that energy but for a form of Se in Si that only a dense sheet can take. A slab thinner by a fifth moved four dopants' energies at one contact by up to 0.07 eV from the semiconductor's interior and 0.13 eV from the metal's.", "limits": "This is one ordered interface at 0 K, with one dopant atom in each cell. It has no steps, dislocations, vacancies, clusters or second phases, which can dominate a real sample, and nothing tests whether so much of the dopant would dissolve.", "interface": "Calculated figures here are r²SCAN's, unless another method is named. TiC (rock salt, space group Fm-3m, with a = 4.33 Å before straining) is laid with its (111) face on 4H-SiC(000-1), and its [−1 0 1] direction along the semiconductor's [1 1 −2 0]. The semiconductor has r²SCAN's own lattice, and the contact is strained to fit it, by +0.6% both along that direction and across it. That leaves it under a mean tension of 2.2 GPa, which a relaxed film lacks. That stress lowers a dopant's energy inside the contact by about 0.07 eV for each 5 Å³ that it adds, and does the opposite for one that shrinks the crystal. This orientation was picked because it fits a small cell, and needn't be the one in which a real film grows. The 4H-SiC ends in a plane of 4 C. The next plane has 4 Ti, and the one over it 4 C. The bonds from the semiconductor to the contact, up to 1.2 times the sum of the covalent radii, are 12 C–Ti of 2.45 Å and 12 Si–Ti of 2.94 Å. The slab has 23 Å of the semiconductor under 16 Å of the contact. The contact's far face is held on the strained crystal's sites, and is bare. Hydrogen closes every bond of the semiconductor's far face. A thick or doped crystal would screen the semiconductor's polarisation, but this slab doesn't, so an electron's energy rises by 0.025 eV for each Å of depth. The learned potential PET-MAD searched over where the contact begins and how the two lie, and r²SCAN relaxed 3 of its lowest structures. The lowest of those was taken, with chemical potentials in the middle of their range. Short anneals with that potential then found no lower arrangement of the same atoms. The search may have missed a lower structure, and kept only abrupt ones, so any mixing or further reaction of the two crystals is left out. The structure wasn't compared with a measured one.", "definitions": "The segregation energy is that of the cell with Cl on the lowest site found at the interface, less that with it on the lowest found in one side's interior, both as an interstitial. It is negative where the dopant prefers the interface, which reaches from about 2.4 Å under the boundary to 3.9 Å over it. The boundary is the height at which 4H-SiC, below, meets TiC. The energies in sites count from that lowest site at the interface. Every cell is neutral and has one dopant, so in an interior too the dopants form a sheet. Its carriers can pass to the other side, 1 to 2 nm away, so that reference isn't a bulk crystal's at a set Fermi level. The shift is the doped cell's barrier for electrons less the clean cell's, from the electrostatic potential at the deep atoms of each side, so that it includes any band bending in the first 1 to 2 nm. The barrier for holes changes by as much the other way. A barrier lies between the Fermi level and a band edge of bulk 4H-SiC, and is negative where the Fermi level is in that band. It wasn't tried in place of Si, C or Ti, where it may lie lower.", "warnings": ["Some of these results are doubtful; see the notes after them."], "dopant_density_in_1e14_per_cm2": 3.05, "segregation_energy_eV": {"from the interior of 4H-SiC": {"r2SCAN": -4.32, "HSE06": -3.87}, "from the interior of TiC": {"r2SCAN": 0.01, "HSE06": 0.03}}, "electron_barrier_shift_eV": {"r2SCAN": 0.3, "HSE06": 0.34}, "lowest_site_at_the_interface": {"relaxed_in": "r2SCAN", "place": "the interface", "sort": "as an interstitial", "height_over_the_boundary_A": 4.4, "neighbours": "6 Ti at 2.37 to 2.52 Å", "largest_move_of_another_atom_A": 2.5}, "partition_energy_eV": {"inside TiC less inside 4H-SiC": {"r2SCAN": -4.33, "HSE06": -3.9}}, "barriers_eV": {"r2SCAN": {"clean": {"for electrons": 0.42, "for holes": 2.18}, "doped": {"for electrons": 0.72, "for holes": 1.88}}, "HSE06": {"clean": {"for electrons": 0.42, "for holes": 2.72}, "doped": {"for electrons": 0.76, "for holes": 2.38}}}, "at_a_lower_density_in_r2SCAN": {"dopant_density_in_1e14_per_cm2": 0.76, "segregation_energy_eV": {"from the interior of 4H-SiC": -5.12, "from the interior of TiC": 0.41}, "electron_barrier_shift_eV": 0.12, "neighbours_at_the_interface": "6 Ti at 2.36 to 2.44 Å"}, "sites": [{"relaxed_in": "r2SCAN", "place": "the interior of 4H-SiC", "sort": "as an interstitial", "height_over_the_boundary_A": -12.6, "neighbours": "1 C at 1.70 Å and 2 Si at 2.06 to 2.31 Å", "largest_move_of_another_atom_A": 0.8, "counts_as_the_interface": false, "energy_eV": {"r2SCAN": 4.32, "HSE06": 3.87}, "raises_the_upper_ends_levels_against_the_lowers_by_eV": {"r2SCAN": 0.59}}, {"relaxed_in": "r2SCAN", "place": "the interface", "sort": "as an interstitial", "height_over_the_boundary_A": -2.5, "neighbours": "1 C at 1.71 Å and 2 Si at 2.04 to 2.34 Å", "largest_move_of_another_atom_A": 0.8, "counts_as_the_interface": true, "energy_eV": {"r2SCAN": 3.55}, "electron_barrier_shift_eV": {"r2SCAN": 0.15}}, {"relaxed_in": "r2SCAN", "place": "the interface", "sort": "as an interstitial", "height_over_the_boundary_A": 4.4, "neighbours": "6 Ti at 2.37 to 2.52 Å", "largest_move_of_another_atom_A": 2.5, "counts_as_the_interface": true, "energy_eV": {"r2SCAN": 0.0, "HSE06": 0.0}, "electron_barrier_shift_eV": {"r2SCAN": 0.3, "HSE06": 0.34}}, {"relaxed_in": "r2SCAN", "place": "the interior of TiC", "sort": "as an interstitial", "height_over_the_boundary_A": 9.4, "neighbours": "6 Ti at 2.36 to 2.53 Å", "largest_move_of_another_atom_A": 2.4, "counts_as_the_interface": false, "energy_eV": {"r2SCAN": -0.01, "HSE06": -0.03}}], "change_in_an_electrons_potential_energy": {"about": "In r²SCAN, with the dopant on that lowest site: the median over the other atoms in slices of 4 Å, against the deep atoms of 4H-SiC.", "height_over_the_boundary_A": [-24, -22, -18, -15, -10, -5, -2, 2, 6, 10, 14, 17], "eV": [0.0, 0.0, 0.0, 0.0, 0.0, 0.0, -0.01, -0.14, -0.64, -0.36, -0.23, -0.19]}, "structures": {"about": "Cartesian positions in Å, both relaxed in r²SCAN. The doped one has the lowest site at the interface, and began from PET-MAD's relaxed structure. Atoms count from 1.", "cell": [[6.1552, 0.0, 0.0], [3.0776, 5.3306, 0.0], [0.0, 0.0, 55.5442]], "boundary_z": 32.15, "held_atoms": [6, 7, 14, 15, 22, 23, 30, 31, 33, 34, 35, 36, 118, 119, 125, 126, 132, 133, 139, 140], "clean": ["Si 9.221 5.322 15.537", "C 9.221 5.321 13.645", "Si 4.604 0.879 13.018", "C 4.604 0.879 11.133", "Si 3.065 1.767 10.498", "C 3.064 1.767 8.605", "Si 4.603 0.878 7.989", "C 4.605 0.880 16.171", "Si 7.683 2.657 15.537", "C 7.682 2.656 13.645", "Si 6.143 3.545 13.018", "C 6.142 3.544 11.133", "Si 4.604 4.432 10.498", "C 4.603 4.432 8.604", "Si 6.142 3.543 7.989", "C 6.144 3.545 16.171", "Si 6.144 5.322 15.537", "C 6.143 5.321 13.645", "Si 1.527 0.879 13.018", "C 1.526 0.879 11.133", "Si 6.142 1.767 10.498", "C 6.142 1.767 8.605", "Si 1.525 0.878 7.989", "C 1.528 0.880 16.171", "Si 4.605 2.657 15.537", "C 4.604 2.656 13.645", "Si 3.065 3.545 13.018", "C 3.065 3.544 11.133", "Si 7.681 4.432 10.498", "C 7.681 4.432 8.604", "Si 3.064 3.543 7.989", "C 3.066 3.545 16.171", "H 4.603 0.879 6.500", "H 6.142 3.544 6.500", "H 1.525 0.878 6.500", "H 3.064 3.544 6.500", "C 3.067 1.769 18.684", "Si 4.606 0.880 18.057", "C 4.606 4.434 18.684", "Si 6.145 3.545 18.056", "C 6.145 1.769 18.684", "Si 1.528 0.880 18.056", "C 7.683 4.434 18.684", "Si 3.067 3.545 18.057", "Si 9.224 5.324 25.614", "C 9.223 5.323 23.723", "Si 4.607 0.881 23.095", "C 4.606 0.881 21.210", "Si 3.068 1.769 20.576", "C 4.610 0.883 31.307", "Si 3.072 1.772 30.651", "C 3.070 1.770 28.759", "Si 4.608 0.882 28.135", "C 4.608 0.882 26.249", "Ti 7.701 2.667 32.985", "C 3.080 1.777 34.070", "Ti 6.160 3.555 35.390", "C 7.698 2.666 36.597", "Ti 4.620 4.443 37.843", "Si 7.685 2.658 25.614", "C 7.685 2.658 23.723", "Si 6.146 3.546 23.095", "C 6.145 3.546 21.210", "Si 4.606 4.434 20.576", "C 6.149 3.548 31.307", "Si 4.611 4.437 30.651", "C 4.608 4.436 28.759", "Si 6.147 3.547 28.135", "C 6.147 3.547 26.249", "Ti 9.239 5.333 32.985", "C 4.619 4.442 34.070", "Ti 4.621 0.890 35.390", "C 9.237 5.331 36.598", "Ti 3.081 1.778 37.843", "Si 6.146 5.324 25.614", "C 6.146 5.323 23.723", "Si 1.529 0.881 23.095", "C 1.529 0.881 21.210", "Si 6.145 1.769 20.576", "C 1.532 0.883 31.308", "Si 6.150 1.772 30.651", "C 6.147 1.770 28.759", "Si 1.531 0.882 28.135", "C 1.530 0.882 26.249", "Ti 4.623 2.668 32.985", "C 6.158 1.777 34.070", "Ti 3.082 3.555 35.390", "C 4.620 2.666 36.597", "Ti 7.697 4.443 37.843", "Si 4.608 2.658 25.614", "C 4.607 2.658 23.723", "Si 3.068 3.546 23.095", "C 3.068 3.546 21.210", "Si 7.684 4.434 20.576", "C 3.071 3.548 31.308", "Si 7.689 4.437 30.651", "C 7.686 4.436 28.759", "Si 3.070 3.547 28.135", "C 3.069 3.547 26.249", "Ti 6.162 5.333 32.985", "C 7.697 4.442 34.070", "Ti 1.543 0.890 35.390", "C 6.159 5.331 36.597", "Ti 6.159 1.778 37.843", "C 1.540 0.888 39.093", "Ti 4.616 2.664 40.321", "C 3.079 3.554 39.093", "Ti 6.155 5.329 40.321", "C 4.618 0.888 39.093", "Ti 7.694 2.664 40.321", "C 6.157 3.554 39.093", "Ti 9.232 5.329 40.321", "C 6.152 1.774 41.585", "Ti 3.070 3.548 42.807", "C 4.608 2.660 44.081", "Ti 7.678 4.432 45.299", "C 3.065 3.546 46.578", "Ti 6.136 5.319 47.799", "C 7.675 4.431 49.044", "C 7.691 4.440 41.585", "Ti 1.531 0.883 42.807", "C 6.147 5.325 44.081", "Ti 6.139 1.767 45.299", "C 1.526 0.881 46.578", "Ti 4.597 2.654 47.799", "C 6.136 1.766 49.044", "C 3.075 1.774 41.585", "Ti 6.147 3.548 42.807", "C 7.685 2.660 44.081", "Ti 4.600 4.432 45.299", "C 6.142 3.546 46.578", "Ti 9.214 5.319 47.799", "C 4.597 4.431 49.044", "C 4.614 4.440 41.585", "Ti 4.608 0.883 42.807", "C 9.224 5.325 44.081", "Ti 3.061 1.767 45.299", "C 4.604 0.881 46.577", "Ti 7.675 2.654 47.799", "C 3.059 1.766 49.044"], "doped": ["Si 9.171 5.353 15.135", "C 9.185 5.343 13.243", "Si 4.571 0.900 12.615", "C 4.585 0.891 10.730", "Si 3.049 1.777 10.094", "C 3.064 1.767 8.201", "Si 4.603 0.878 7.585", "C 4.552 0.912 15.770", "Si 7.632 2.687 15.135", "C 7.646 2.678 13.243", "Si 6.110 3.565 12.615", "C 6.124 3.556 10.730", "Si 4.587 4.443 10.094", "C 4.603 4.432 8.201", "Si 6.142 3.544 7.585", "C 6.091 3.578 15.770", "Si 6.093 5.353 15.135", "C 6.108 5.343 13.243", "Si 1.494 0.900 12.615", "C 1.507 0.891 10.730", "Si 6.126 1.777 10.094", "C 6.142 1.767 8.201", "Si 1.525 0.878 7.585", "C 1.474 0.912 15.770", "Si 4.555 2.687 15.135", "C 4.569 2.678 13.243", "Si 3.032 3.565 12.615", "C 3.046 3.556 10.730", "Si 7.665 4.443 10.094", "C 7.681 4.432 8.201", "Si 3.064 3.543 7.585", "C 3.013 3.578 15.770", "H 4.603 0.879 6.096", "H 6.142 3.544 6.096", "H 1.525 0.879 6.096", "H 3.064 3.544 6.096", "C 2.997 1.812 18.283", "Si 4.538 0.922 17.655", "C 4.536 4.477 18.283", "Si 6.077 3.587 17.655", "C 6.075 1.812 18.283", "Si 1.461 0.922 17.655", "C 7.614 4.477 18.283", "Si 2.999 3.587 17.655", "Si 9.107 5.396 25.214", "C 9.121 5.387 23.323", "Si 4.506 0.943 22.695", "C 4.519 0.934 20.810", "Si 2.983 1.821 20.175", "C 4.448 0.977 30.910", "Si 2.915 1.862 30.249", "C 2.933 1.855 28.357", "Si 4.474 0.965 27.735", "C 4.488 0.955 25.850", "Ti 7.543 2.768 32.580", "C 2.910 1.860 33.758", "Ti 5.862 3.568 34.766", "C 7.203 2.923 35.973", "Ti 4.558 4.345 37.882", "Si 7.568 2.730 25.215", "C 7.582 2.721 23.323", "Si 6.045 3.608 22.695", "C 6.058 3.599 20.810", "Si 4.522 4.486 20.175", "C 5.996 3.642 30.908", "Si 4.459 4.529 30.256", "C 4.472 4.519 28.362", "Si 6.013 3.629 27.737", "C 6.027 3.620 25.851", "Ti 9.032 5.412 32.580", "C 4.389 4.578 33.684", "Ti 4.587 1.059 34.949", "C 9.158 5.363 36.418", "Ti 3.213 1.802 38.054", "Si 6.029 5.396 25.215", "C 6.043 5.387 23.323", "Si 1.429 0.943 22.695", "C 1.442 0.934 20.810", "Si 6.061 1.821 20.175", "C 1.381 0.977 30.911", "Si 5.996 1.864 30.258", "C 6.011 1.853 28.363", "Si 1.396 0.964 27.736", "C 1.410 0.955 25.850", "Ti 4.416 2.745 32.571", "C 5.976 1.856 33.634", "Ti 2.977 3.677 35.079", "C 4.544 2.698 36.423", "Ti 7.828 4.404 37.942", "Si 4.490 2.731 25.215", "C 4.504 2.721 23.323", "Si 2.968 3.608 22.695", "C 2.981 3.599 20.810", "Si 7.600 4.486 20.175", "C 2.914 3.641 30.908", "Si 7.530 4.528 30.252", "C 7.551 4.520 28.360", "Si 2.936 3.630 27.735", "C 2.949 3.621 25.849", "Ti 5.986 5.441 32.613", "C 7.511 4.550 33.714", "Ti 1.260 1.010 34.888", "C 4.967 7.814 36.805", "Ti 6.143 1.717 37.760", "C 1.577 0.847 39.061", "Ti 4.674 2.644 40.382", "C 3.124 3.540 39.114", "Ti 6.183 5.292 40.346", "C 4.707 0.818 39.080", "Ti 7.711 2.627 40.372", "C 6.180 3.539 39.017", "Ti 9.282 5.319 40.366", "C 6.186 1.754 41.579", "Ti 3.097 3.532 42.825", "C 4.629 2.645 44.085", "Ti 7.694 4.424 45.306", "C 3.072 3.542 46.582", "Ti 6.136 5.320 47.799", "C 7.675 4.431 49.044", "C 7.722 4.414 41.584", "Ti 1.563 0.864 42.831", "C 6.168 5.312 44.083", "Ti 6.155 1.759 45.304", "C 1.534 0.876 46.583", "Ti 4.597 2.654 47.799", "C 6.136 1.766 49.044", "C 3.107 1.754 41.580", "Ti 6.178 3.535 42.830", "C 7.708 2.646 44.085", "Ti 4.618 4.424 45.305", "C 6.150 3.543 46.581", "Ti 9.214 5.320 47.799", "C 4.597 4.431 49.044", "C 4.654 4.413 41.588", "Ti 4.635 0.863 42.828", "C 9.246 5.313 44.081", "Ti 3.078 1.759 45.304", "C 4.612 0.876 46.582", "Ti 7.675 2.654 47.799", "C 3.059 1.766 49.044", "Cl 6.087 5.367 36.388"]}, "notes_on_the_results": {"warnings": ["The clean cell has a built-in field, so its band edges are followed to the boundary, and in r²SCAN its barriers change by 0.02 eV for each Å by which that is placed differently.", "In r²SCAN the segregation energy from 4H-SiC changes by −0.80 eV at the lower density, so the main value isn't a lone dopant's.", "In r²SCAN the segregation energy from TiC changes by +0.40 eV at the lower density, so the main value isn't a lone dopant's."]}, "run_times": ["r²SCAN relaxation in our DFT code, 40 runs (140 to 141 atoms): 94 to 3,150 s each on 16 vCPUs (AMD EPYC, Intel Xeon).", "search of the dopant's sites with the learned potential PET-MAD (140 atoms): 594 s on 16 vCPUs (AMD EPYC).", "r²SCAN single point in our DFT code, 14 runs (140 to 141 atoms): 85 to 1,087 s each on 16 vCPUs (AMD EPYC).", "HSE06 single point in our DFT code, 7 runs (140 to 141 atoms): 245 to 500 s each on 32 vCPUs (AMD EPYC).", "run in our DFT code that needed a larger machine, 2 runs (141 to 561 atoms): 702 to 1,259 s each on 32 vCPUs (AMD EPYC).", "run in our DFT code that needed a larger machine (141 atoms): 1,064 s on 60 vCPUs (Intel Xeon).", "HSE06 single point in our DFT code (141 atoms): 1,167 s on 60 vCPUs (Intel Xeon).", "r²SCAN relaxation in our DFT code, 4 runs (560 to 561 atoms): 181 to 1,238 s each on 32 vCPUs (AMD EPYC).", "r²SCAN single point in our DFT code, 3 runs (560 to 561 atoms): 313 to 848 s each on 32 vCPUs (AMD EPYC).", "r²SCAN single point in our DFT code (561 atoms): 937 s on 60 vCPUs (Intel Xeon).", "r²SCAN band edges of a bulk crystal in our DFT code, 2 runs (8 atoms): 7 s each on 16 vCPUs (AMD EPYC).", "HSE06 band edges of a bulk crystal in our DFT code (8 atoms): 13 s on 16 vCPUs (AMD EPYC)."]}